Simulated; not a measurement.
{"formula": "MgGaF5", "space_group": "C222_1", "property": "Bader charges", "method": {"name": "r²SCAN, with Bader's analysis of the density", "program": "our DFT code", "known_error": "In our tests on over 100 crystals, our DFT code's and VASP's mean charges of an element differed by 0.01 e in the median, and by about 0.3 e at most, in perchlorates, where our DFT code's match a calculation with all the electrons."}, "notes": ["Sites are numbered by element in the order of the structure's list, and are given only where an element's atoms differ by 0.05 e or more.", "A Bader charge is not an oxidation state: in a salt it's usually smaller, and in an alloy it also counts how the atoms share the space.", "Our own script averages the atoms' charges, and gives any maximum of the density on a bond between two like atoms of a non-metal or metalloid to those atoms.", "The remaining notes are on the crystal's structure and ground state.", "The gap of a halide in r²SCAN is typically 25 to 35% too narrow, by our tests."], "values": {"mean_charges_e": {"Mg": 1.8, "Ga": 2.22, "F": -0.8}, "charges_of_unlike_sites_e": {"F1": -0.75, "F2": -0.84, "F3": -0.8}, "mean_basin_volumes_Å3": {"Mg": 4.6, "Ga": 6.5, "F": 13.1}}, "structure": {"cell": {"a": 4.744, "b": 14.141, "c": 4.575}, "sites": [["Mg", "4b", 0, 0.1887, 0.25], ["Ga", "4b", 0, 0.4083, 0.25], ["F", "4a", 0.6626, 0, 0], ["F", "8c", 0.1716, 0.3026, 0.0338], ["F", "8c", 0.1953, 0.1018, 0.9973]], "relaxed_in": "r²SCAN", "starting_structure": "a calculated one, made by putting other elements into a structure from the Materials Project or the Crystallography Open Database and relaxing it with the learned potential PET-OMat"}, "ground_state": {"method": "r²SCAN", "program": "our DFT code", "energy_above_hull_meV_per_atom": 17, "magnetic_order": "none"}, "run_times": {"this_property": ["Our DFT code, r²SCAN single point with Bader charges (14 atoms, 240 k-points): 18 s on 4 vCPUs (AMD EPYC)."]}}